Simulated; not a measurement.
{"formula": "NiPdSi2", "space_group": "P2_1/m", "property": "phonon spectrum", "method": {"name": "harmonic phonons by finite displacements in r²SCAN", "program": "The DFT code for the forces and phonopy 4.13 for the interpolation, with our own scripts for the force constants and sums", "known_error": "In our tests on crystals that r²SCAN makes metals without moments, the entropy at 298 K was typically 2% from the measured one and at worst 13% too low (13 crystals), the highest optical frequency at Γ, without any longitudinal shift, typically 4% and at worst 14% (14), and the zone's boundary wasn't tested."}, "notes": ["The force constants are from frozen waves at 10 distinct wavevectors, on a superlattice that is at least 10 Å across.", "The electrons are smeared by 0.15 eV, which weakens any anomaly that comes from the Fermi surface.", "The sums over the modes are given whether or not the crystal survives to each temperature, and leave out anharmonicity, thermal expansion and the electrons' part.", "The k-points can move a metal's low modes far: in our tests a denser mesh raised one by half in one metal, and made a large imaginary one real in another.", "An instability that the Fermi surface causes between the calculated wavevectors could be missed, as could a weak one to a uniform strain.", "The Debye temperature is that of a Debye spectrum with the same mean frequency, and can lie far from the usual one, which rests on the sound waves.", "The dispersion's lines are in the reciprocal axes of the conventional cell, and run from Γ up to the wave that doubles the primitive cell. A point with * is interpolated, which is least sure for the lowest branches, and can make a real mode imaginary.", "Wavevectors q are in the reciprocal axes of the conventional cell."], "caution": "The crystal's structure or ground state is in some doubt; see the notes after the results.", "structure": {"cell": {"a": 5.359, "b": 3.41, "c": 5.86, "beta": 90.45}, "sites": [["Ni", "2e", 0.0071, 0.25, 0.3098], ["Pd", "2e", 0.5031, 0.25, 0.1958], ["Si", "2e", 0.1587, 0.25, 0.9208], ["Si", "2e", 0.704, 0.25, 0.578]], "relaxed_in": "r²SCAN", "starting_structure": "an ordered model of a disordered alloy, made by putting other elements into a structure from the Materials Project or the Crystallography Open Database and relaxing it with the learned potential PET-OMat"}, "values": {"has_imaginary_modes": false, "highest_frequency_cm-1": 411, "optical_frequencies_at_gamma_cm-1": [125, 128, 145, 149, 155, 178, 205, 214, 225, 251, 273, 280, 282, 294, 301, 303, 316, 345, 346, 393, 396], "frequencies_at_zone_boundary_cm-1": {"q = (0, 0, 1/2)": [77, 102, 103, 104, 132, 141, 149, 156, 160, 191, 202, 226, 257, 278, 279, 293, 295, 297, 298, 318, 349, 350, 376, 411], "q = (1/2, 0, 0)": [90, 95, 102, 123, 134, 137, 149, 158, 168, 191, 207, 208, 250, 272, 272, 287, 292, 296, 301, 320, 334, 344, 389, 392], "q = (0, 1/2, 1/2)": [96, 96, 107, 107, 141, 141, 175, 175, 184, 184, 216, 216, 243, 243, 271, 271, 317, 317, 349, 349, 362, 362, 382, 382], "q = (1/2, 1/2, 1/2)": [99, 99, 134, 134, 140, 140, 157, 157, 180, 180, 188, 188, 233, 233, 268, 268, 321, 321, 347, 347, 359, 359, 374, 374], "q = (1/2, 0, 1/2)": [100, 104, 116, 121, 129, 133, 139, 139, 161, 194, 197, 209, 270, 275, 277, 281, 296, 298, 299, 322, 338, 357, 377, 403], "q = (0, 1/2, 0)": [101, 101, 130, 130, 151, 151, 153, 153, 179, 179, 209, 209, 250, 250, 270, 270, 321, 321, 348, 348, 362, 362, 370, 370], "q = (1/2, 1/2, 0)": [103, 103, 120, 120, 146, 146, 162, 162, 176, 176, 196, 196, 234, 234, 264, 264, 326, 326, 346, 346, 358, 358, 370, 370]}, "dispersion_cm-1": {"(ζ, 0, 0)": {"ζ = 0": [0, 0, 0, 125, 128, 145, 149, 155, 178, 205, 214, 225, 251, 273, 280, 282, 294, 301, 303, 316, 345, 346, 393, 396], "ζ = 1/8*": [29, 30, 47, 121, 131, 142, 148, 156, 178, 199, 217, 224, 251, 273, 278, 283, 294, 301, 302, 317, 344, 346, 392, 395], "ζ = 1/4*": [55, 59, 91, 116, 134, 137, 144, 157, 178, 191, 216, 221, 250, 272, 276, 284, 293, 298, 301, 318, 340, 345, 390, 394], "ζ = 3/8*": [78, 83, 109, 126, 130, 137, 140, 158, 174, 189, 210, 214, 249, 272, 273, 286, 292, 296, 301, 319, 336, 344, 389, 393], "ζ = 1/2": [90, 95, 102, 123, 134, 137, 149, 158, 168, 191, 207, 208, 250, 272, 272, 287, 292, 296, 301, 320, 334, 344, 389, 392]}, "(0, ζ, 0)": {"ζ = 0": [0, 0, 0, 125, 128, 145, 149, 155, 178, 205, 214, 225, 251, 273, 280, 282, 294, 301, 303, 316, 345, 346, 393, 396], "ζ = 1/8*": [41, 47, 65, 123, 127, 144, 147, 156, 179, 207, 209, 222, 246, 266, 277, 289, 299, 303, 311, 324, 345, 348, 389, 391], "ζ = 1/4*": [79, 89, 106, 122, 124, 141, 144, 161, 179, 197, 213, 216, 238, 259, 271, 288, 306, 316, 332, 339, 344, 352, 377, 386], "ζ = 3/8*": [102, 106, 116, 124, 134, 146, 150, 170, 172, 187, 210, 213, 241, 255, 268, 278, 315, 322, 344, 351, 354, 355, 368, 379], "ζ = 1/2": [101, 101, 130, 130, 151, 151, 153, 153, 179, 179, 209, 209, 250, 250, 270, 270, 321, 321, 348, 348, 362, 362, 370, 370]}, "(0, 0, ζ)": {"ζ = 0": [0, 0, 0, 125, 128, 145, 149, 155, 178, 205, 214, 225, 251, 273, 280, 282, 294, 301, 303, 316, 345, 346, 393, 396], "ζ = 1/8*": [26, 29, 43, 122, 129, 142, 151, 153, 178, 204, 211, 225, 252, 274, 280, 282, 294, 300, 303, 316, 345, 346, 388, 401], "ζ = 1/4*": [49, 56, 83, 117, 130, 135, 148, 155, 180, 201, 204, 226, 254, 276, 280, 285, 295, 300, 302, 317, 346, 348, 382, 406], "ζ = 3/8*": [68, 81, 109, 114, 128, 131, 144, 158, 174, 192, 203, 226, 256, 278, 280, 289, 296, 298, 299, 318, 348, 350, 378, 410], "ζ = 1/2": [77, 102, 103, 104, 132, 141, 149, 156, 160, 191, 202, 226, 257, 278, 279, 293, 295, 297, 298, 318, 349, 350, 376, 411]}}, "density_of_states": {"bin_width_cm-1": 25, "percent_of_modes": [0, 0, 1, 5, 9, 11, 8, 8, 7, 4, 8, 6, 9, 9, 8, 5, 1]}, "mean_frequency_cm-1": 232, "mean_frequency_by_element_cm-1": {"Ni": 193, "Pd": 150, "Si": 293}, "debye_temperature_of_the_mean_frequency_K": 445, "widest_gap_cm-1": 0, "zero_point_energy_meV_per_atom": 43.2, "vibrational_free_energy_meV_per_atom": {"50 K": 43, "100 K": 41, "200 K": 28, "298 K": 6, "600 K": -104, "1000 K": -308}, "vibrational_entropy_J_per_K_mol_atoms": {"50 K": 1.5, "100 K": 6.7, "200 K": 17.7, "298 K": 26.0, "600 K": 42.4, "1000 K": 54.9}, "isochoric_heat_capacity_J_per_K_mol_atoms": {"50 K": 4.0, "100 K": 11.6, "200 K": 19.5, "298 K": 22.2, "600 K": 24.2, "1000 K": 24.7}, "isochoric_specific_heat_at_298_K_J_per_g_K": 0.401, "mean_on_site_force_constant_N_per_m": {"Ni": 146, "Pd": 165, "Si": 152}, "rms_displacement_along_one_axis_at_298_K_Å": {"Ni": 0.074, "Pd": 0.069, "Si": 0.075}, "rms_displacement_along_one_axis_at_0_K_Å": {"Ni": 0.042, "Pd": 0.035, "Si": 0.048}, "rms_displacement_by_axis_at_298_K_Å": {"Ni": {"a": 0.065, "b": 0.084, "c": 0.072}, "Pd": {"a": 0.065, "b": 0.078, "c": 0.064}, "Si": {"a": 0.075, "b": 0.074, "c": 0.075}}}, "ground_state": {"method": "r²SCAN", "program": "dft", "energy_above_hull_meV_per_atom": 38, "magnetic_order": "none"}, "notes_on_the_results": {"notes": ["The zone's boundary is listed only where a wave doubles the cell. The softest mode there has 61% of its kinetic energy on Pd, 21% on Si and 18% on Ni, and moves the atoms mostly along b. Pd moves furthest.", "The spectrum has no gap wider than 6 cm⁻¹.", "The remaining notes are on the crystal's structure and ground state.", "Another structure of this formula, one from the Materials Project in space group Pmc2_1, lies 9 meV per atom below the crystal."]}, "run_times": {"this_property": ["r²SCAN single point, 89 runs: from 17 s (8 atoms, 800 k-points) to 3.6 min (32 atoms, 200 k-points) on 16 vCPUs (AMD EPYC), summing to 81 min.", "phonopy, phonon spectrum and thermal properties from given force constants (8 atoms): 1 s on 4 vCPUs (AMD EPYC).", "phonopy, phonon density of states from given force constants (8 atoms): 1 s on 4 vCPUs (AMD EPYC).", "phonopy, phonon dispersion from given force constants (8 atoms): 1 s on 4 vCPUs (AMD EPYC).", "Together these used 22 vCPU-hours."]}}